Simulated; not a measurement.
{"formula": "KBO2", "space_group": "R-3c", "property": "Seebeck coefficient against doping and temperature", "of": {"carriers": "holes"}, "method": {"name": "Boltzmann equation at a constant relaxation time, on HSE06's bands with spin–orbit coupling, as our own script fitted them to its levels and r²SCAN's", "program": "The DFT code and BoltzTraP2 26.3.1", "known_error": "In our only tests with gaps over 1 eV in r²SCAN, on three oxides and TiCoSb, whose gaps reach 2.2 eV, it fell short of all 14 measured coefficients, typically by a third."}, "notes": ["BoltzTraP2 interpolated the bands from 55 k-points that symmetry leaves distinct, and misses further points near the edges by about 1 meV.", "Each mass is that of one parabolic band with as many holes and the same conductivity or Seebeck coefficient.", "The values without an axis are for grains of all orientations side by side.", "While one sign of carrier conducts, the coefficient depends on how the relaxation time changes with energy, and not on its length. The second set of values has scattering in proportion to the density of states, which in doped crystals missed measurements by more, nearly always falling short, and sometimes had the wrong sign.", "The highest power factor is sought among the dopings of 10¹⁷ to 10²¹ per cm³ that give the coefficient the carriers' own sign, and leave the Fermi level within 0.5 eV of the gap.", "Doping only moves the Fermi level in the static crystal's bands, which is crude at 10²¹ per cm³. Phonon drag and polarons are left out, and whether the crystal can be so doped or so heated isn't calculated.", "The remaining notes are on the crystal's structure and ground state.", "The gap in r²SCAN is typically 20 to 30% too narrow, by our tests."], "values": {"net_doping_per_cm3": [1e+18, 1e+19, 1e+20, 1e+21], "seebeck_coefficient_microvolt_per_K": {"300 K": [653, 455, 261, 94], "600 K": [746, 548, 351, 160], "900 K": [782, 583, 385, 187]}, "seebeck_coefficient_with_scattering_by_density_of_states_microvolt_per_K": {"300 K": [582, 384, 192, 22], "600 K": [687, 489, 292, 104], "900 K": [740, 541, 343, 149]}, "seebeck_coefficient_by_axis_microvolt_per_K": {"a": {"300 K": [653, 455, 261, 92], "600 K": [744, 546, 349, 158], "900 K": [779, 581, 383, 185]}, "c": {"300 K": [646, 449, 257, 117], "600 K": [769, 571, 375, 191], "900 K": [805, 607, 409, 212]}}, "conductivity_over_relaxation_time_1e18_per_ohm_m_s": {"300 K": [0.0077, 0.077, 0.74, 4.9], "600 K": [0.0037, 0.037, 0.36, 2.9], "900 K": [0.0024, 0.024, 0.23, 2.0]}, "conductivity_over_relaxation_time_by_axis_1e18_per_ohm_m_s": {"a": {"300 K": [0.011, 0.11, 1.0, 6.9], "600 K": [0.0051, 0.051, 0.5, 4.0], "900 K": [0.0033, 0.033, 0.32, 2.8]}, "c": {"300 K": [0.0017, 0.017, 0.16, 1.0], "600 K": [0.00087, 0.0087, 0.086, 0.73], "900 K": [0.00063, 0.0063, 0.062, 0.57]}}, "fermi_level_below_the_valence_band_top_eV": {"300 K": [-0.13, -0.07, -0.01, 0.07], "600 K": [-0.35, -0.23, -0.11, 0.02], "900 K": [-0.58, -0.4, -0.22, -0.03]}, "conductivity_mass_in_electron_masses": {"300 K": [3.6, 3.7, 3.8, 5.7], "600 K": [7.6, 7.6, 7.8, 9.7], "900 K": [12, 12, 12, 14]}, "seebeck_mass_in_electron_masses": {"300 K": [3.4, 3.4, 3.5, 3.3], "600 K": [3.5, 3.5, 3.5, 3.4], "900 K": [3.1, 3.1, 3.1, 2.9]}, "highest_power_factor_over_relaxation_time_1e10_W_per_m_K2_s": {"300 K": 6.2, "600 K": 7.8, "900 K": 7.2}, "doping_at_that_power_factor_per_cm3": {"300 K": 3e+20, "600 K": 7e+20, "900 K": 9e+20}, "seebeck_coefficient_at_that_power_factor_microvolt_per_K": {"300 K": 172, "600 K": 191, "900 K": 197}, "gap_of_these_bands_eV": 5.98}, "structure": {"cell": {"a": 12.755, "c": 7.241}, "sites": [["K", "18e", 0.4391, 0, 0.25], ["B", "18e", 0.1132, 0, 0.25], ["O", "18e", 0.2163, 0, 0.25], ["O", "18e", 0.8917, 0, 0.25]], "relaxed_in": "r²SCAN", "starting_structure": "a measured one from the Crystallography Open Database"}, "ground_state": {"method": "r²SCAN", "program": "dft", "energy_above_hull_meV_per_atom": 0, "magnetic_order": "none"}, "notes_on_the_results": {"notes": ["The bands are r²SCAN's, corrected by a fit to HSE06's own levels at 36 k-points. Near the edges the fit misses a point that is left out of it by about 4 meV, on average.", "The bands have a gap of 5.98 eV, against a gap of 4.80 eV in r²SCAN with spin–orbit coupling.", "Within 0.3 eV of their top, the valence bands have maxima at Γ (one valley)."]}, "run_times": {"this_property": ["r²SCAN+SOC single point with band energies, 4 runs (24 atoms, 28 k-points): from 14 s (bands at 6 k-points) to 31 s (bands at 46 k-points) on 16 vCPUs (AMD EPYC), summing to 80 s.", "Gaussian-process model of a hybrid's correction to the bands, 3 runs: 1 to 2 s each on 4 vCPUs (Intel Xeon), summing to 4 s.", "HSE06+SOC single point with band energies, 4 runs (24 atoms, 3×3×3 k-mesh, light settings): from 76 s (bands at 6 k-points) to 1.9 min (bands at 9 k-points) on 32 vCPUs (AMD EPYC), summing to 6.4 min.", "BoltzTraP2, band interpolation and Boltzmann transport (24 atoms, 13 bands, 55 irreducible k-points): 4 s on 4 vCPUs (Intel Xeon).", "BoltzTraP2, band interpolation and search for valleys (24 atoms, 13 bands, 55 irreducible k-points): 2 s on 4 vCPUs (Intel Xeon).", "Together these used 3.8 vCPU-hours."]}}